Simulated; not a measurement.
{"formula": "SnGe2S6", "space_group": "C2/c", "property": "orbital make-up of the electronic states", "method": {"name": "r²SCAN+rVV10, with Löwdin's projections of the states", "program": "our DFT code", "known_error": "In our tests on 61 crystals, our DFT code and VASP agreed within 0.05 eV on a centre and 1 point on a share nine times in ten, but another choice of orbitals often changes a share by 10 to 60% of itself, and typically moves a centre by 0.1 eV, or by 0.3 for an early metal's d and 0.7 for a metal's p."}, "notes": ["Our DFT code projects the states on free atoms' orbitals, made orthogonal by Löwdin's method, and our own script averages over energy, so counts and shares are approximate.", "A shell's centre is the mean energy of the middle 80% of its filled states, over all its element's atoms, and its marks are the means around their 10% and 90% points. Its count includes its share of the bonds, so a formally empty shell has one too.", "Energies are from the valence-band top, and states are counted down to −17 eV. A shell may have gaps between its marks, so its centre is a mean and needn't be a level. Weight in a distant band can pull a mark far out, and the centre too.", "The shares of the highest filled and the lowest empty state are means over any states that are degenerate with them. Those within 0.3 eV can differ, since a flatter band nearby can outweigh that state.", "The rest of the states lies in shells that aren't named, such as most elements' outer s, or in no orbital, as between the atoms.", "These states are calculated without spin–orbit coupling, which would split Sn 5p.", "The remaining notes are on the crystal's structure and ground state.", "The gap in r²SCAN+rVV10 is typically 20 to 30% too narrow, by our tests."], "values": {"filled_shells": {"Sn 5s": {"electrons_per_atom": 1.2, "centre_eV": -8.12, "lower_mark_eV": -13.4, "upper_mark_eV": -4.7}, "Sn 5p": {"electrons_per_atom": 1.9, "centre_eV": null, "lower_mark_eV": null, "upper_mark_eV": -1.8}, "Ge 4s": {"electrons_per_atom": 1.2, "centre_eV": -9.99, "lower_mark_eV": -14.3, "upper_mark_eV": -5.8}, "Ge 4p": {"electrons_per_atom": 2.2, "centre_eV": null, "lower_mark_eV": null, "upper_mark_eV": -2.2}, "S 3p": {"electrons_per_atom": 4.5, "centre_eV": -2.18, "lower_mark_eV": -5.7, "upper_mark_eV": -0.4}}, "shares_within_0.3_eV_of_the_valence_band_top_percent": {"S 3p": 96, "Ge 4p": 1, "the rest": 2}, "shares_within_0.3_eV_of_the_conduction_band_bottom_percent": {"S 3p": 46, "Sn 5s": 27, "Ge 4p": 9, "Ge 4s": 5, "Sn 5p": 2, "the rest": 11}, "shares_of_the_highest_filled_state_percent": {"S 3p": 97, "Ge 4p": 1, "the rest": 2}, "shares_of_the_lowest_empty_state_percent": {"S 3p": 49, "Sn 5s": 30, "Ge 4s": 6, "Ge 4p": 5, "the rest": 11}}, "structure": {"cell": {"a": 12.856, "b": 12.765, "c": 5.925, "beta": 115.66}, "sites": [["Sn", "4e", 0, 0.1976, 0.25], ["Ge", "8f", 0.2077, 0.4192, 0.3246], ["S", "8f", 0.1086, 0.0833, 0.6035], ["S", "8f", 0.1258, 0.2783, 0.0956], ["S", "8f", 0.1459, 0.4288, 0.6191]], "relaxed_in": "r²SCAN+rVV10", "starting_structure": "a calculated one from the Alexandria database"}, "ground_state": {"method": "r²SCAN+rVV10", "program": "our DFT code", "energy_above_hull_meV_per_atom": 66, "magnetic_order": "none"}, "notes_on_the_results": {"notes": ["Part of Sn 5p lies far down, among the s bands, which pull its lower mark down to −12.7 eV, and can pull its centre too, which comes out at −5.44 eV, so neither is given as a value.", "Part of Ge 4p lies far down, among the s bands, which pull its lower mark down to −12.7 eV, and can pull its centre too, which comes out at −6.13 eV, so neither is given as a value."]}, "run_times": {"this_property": ["Our DFT code, r²SCAN+rVV10 single point with density of states (18 atoms, 45 k-points, 539-point k-mesh for the density of states): 46 s on 16 vCPUs (AMD EPYC)."]}}